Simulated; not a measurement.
{"formula": "EuVO4", "space_group": "I4_1/a", "property": "magnetic ordering temperature, exchange couplings and magnons", "method": {"name": "r²SCAN+U (U = 5.4 eV on Eu) linear response, with a classical Monte Carlo", "program": "The DFT code and UppASD 6.0.2", "known_error": "Our tests had too few crystals with such spins to give its error."}, "notes": ["These values belong to the calculated collinear order, which may well not be the real one, and another order would have others.", "The spins are turned slightly, with all the electrons free to relax, and the energy is mapped on E = −Σ J e·e over pairs of unit vectors, so a positive J favours parallel spins.", "The response is on a k-mesh of 128 points, with 132 empty bands and a smearing of 0.05 eV.", "The Curie–Weiss temperature is much rougher than an ordering temperature, and can have the wrong sign where couplings compete.", "With the same couplings, quantum spins S would have mean-field and Curie–Weiss temperatures (S + 1)/S times as large as these classical ones.", "The model leaves out the spins' dipolar energy, which matters where they order at a few kelvin.", "With a U the couplings and magnons may still be too strong. Classical spins order too low, which can hide that in the temperature.", "The remaining notes are on the crystal's structure and ground state.", "A real form can lie above another if it is made at high pressure or temperature. DFT can also misrank two forms, as r²SCAN puts rutile above anatase, and hcp Co above bcc.", "r²SCAN puts Eu's filled 4f levels too high, which narrows the gap of a compound of divalent Eu or closes it, and its volume can be 5% too small. It also binds trivalent Eu too weakly, by about 0.6 eV for each Eu atom beyond its usual error, in our test against measurement.", "Beside the open 4f shell of trivalent Ce, Eu or Yb, the gap in r²SCAN usually opens at the 4f levels, and was 4 to 8 times too narrow in our tests on five oxides.", "r²SCAN can choose the wrong magnetic order, or give one to a crystal that really has none."], "caution": "Some of these results are doubtful; see the notes after them.", "structure": {"origin_choice": 2, "cell": {"a": 5.094, "c": 11.4}, "sites": [["Eu", "4a", 0, 0.25, 0.125], ["V", "4b", 0, 0.25, 0.625], ["O", "16f", 0.1404, 0.0007, 0.7054]], "relaxed_in": "r²SCAN", "starting_structure": "a calculated one from the Materials Project"}, "values": {"curie_temperature_K": null}, "ground_state": {"method": "r²SCAN", "program": "dft", "energy_above_hull_meV_per_atom": 12, "magnetic_order": "ferromagnetic", "kind_of_order_is_decided_in_this_method": false}, "notes_on_the_results": {"notes": ["None of the figures below is given as a value, since its Eu has the moment of the trivalent ion, whose real orbital moment cancels its spin, so that the real crystal may lack the model's spins on Eu.", "In this calculation it is an insulator. Its spins are Eu 6.00 μB, with what they induce around them.", "The chief couplings in meV, each with the first atom's number of such neighbours: Eu–Eu +0.01 (4 at 3.82 Å), +0.02 (4 at 5.09 Å).", "All of one atom's couplings add up to: Eu +0.07 meV. The model fades them out between 7 and 14 Å, and each sum is of the faded ones, though the chief couplings are given whole. Couplings that aren't listed change these sums markedly.", "Cooled in UppASD, the model ends in a spiral or canted state, 0.01 meV per spin below this order. That gain is 24.8% of the cooled state's energy. In that state the Eu–Eu pairs at 3.82 Å that are parallel in this order have a mean cosine of −0.87, and the Eu–Eu pairs at 6.37 Å that are parallel in this order have a mean cosine of −0.87.", "In a classical Monte Carlo (UppASD) the cooled state orders at 0.21 K, against 0.34 K in mean field. That state isn't the collinear order that was calculated. Couplings from small turns may not hold so far from the calculated order, so they suggest only that turning some spins would lower it. In one direction the order has next to no stiffness, so the Monte Carlo's figure depends much on the shape of the sample that was simulated, and isn't given as a value. The Curie–Weiss temperature is +0.26 K for these classical spins.", "In our tests this response put near neighbours' couplings up to about 4 meV too far in favour of the order that it started from. With couplings as weak as these, that can decide whether the order is stable, and raise its temperature and its magnons' energies and speeds.", "The remaining notes are on the crystal's structure and ground state.", "The crystal lies 12 meV per atom above another structure of this formula, one from the Materials Project in space group I4_1/amd.", "Its Eu has a moment of about 6 μB, which marks it as trivalent, or nearly so. The real trivalent ion has no moment in its ground state, since its orbital moment, which is left out here, cancels its spin. r²SCAN also puts its one empty majority-spin 4f level at or just above the Fermi level, which closes any real gap or makes it far too narrow.", "The magnetic order is undecided, since the lowest states are too close to rank with confidence.", "The gap depends on the order: in r²SCAN and on the same k-points, another state, with opposed spins and no net moment, has a gap that is 0.08 eV wider."]}, "run_times": {"this_property": ["r²SCAN+U single point (12 atoms, 128 k-points, spin-polarised, light settings): 12 s on 4 vCPUs (AMD EPYC).", "r²SCAN+U single point with exchange couplings (12 atoms, 128 k-points, spin-polarised): 79 s on 16 vCPUs (AMD EPYC).", "UppASD, classical Heisenberg Monte Carlo temperature scan with the model's ground state (2 spins and 146 couplings per cell, supercells of some thousands of spins): 58 s on 16 vCPUs (AMD EPYC).", "Together these used 37 vCPU-minutes."]}}